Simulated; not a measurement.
{"formula": "Cs3HoY2Se6", "space_group": "C2/m", "property": "effective masses", "method": {"name": "r²SCAN+rVV10 without spin–orbit coupling or phonons, as the bare bands' conductivity masses, averaged over each edge's carriers at 300 K", "program": "Our DFT code and BoltzTraP2 26.3.1", "known_error": "We have no test with 4f electrons in the core, and in our tests against HSE06 with spin–orbit coupling, r²SCAN's mean masses were 8% off for the electrons of 12 semiconductors and 13% off for the holes of nine, which were mostly too light."}, "notes": ["A carrier's mass is the harmonic mean over directions.", "The distance to the next band is the least at one k-point, among the states within 0.1 eV of the edge.", "Real 4f levels, which are left out, can lie within the gap, and then take the place of a band edge.", "Coordinates of k are in the reciprocal axes of the conventional cell.", "The remaining notes are on the crystal's structure and ground state.", "Ho is calculated as trivalent, with its 4f electrons held in the core, so their moment and levels are left out. Its PAW file is pslibrary's, regenerated with an added f projector that was set by agreement with VASP.", "The gap in r²SCAN+rVV10 is usually too narrow, but the 4f levels that are left out, above all Pr's and Tb's, can really lie inside a wide gap, and make the real one narrower still."], "values": {"electron_mass_mₑ": 0.47, "electron_masses_by_direction_mₑ": {"along a": 0.43, "along b": 0.44, "normal to the ab plane": 0.57}, "electron_density_of_states_mass_mₑ": 1.2, "effective_density_of_conduction_states_at_300_K_per_cm3": 3.2e+19, "conduction_bottom_at": "zone-boundary point k = (0.5, 0.5, −0.5)", "distance_to_the_next_conduction_band_eV": 0.47, "hole_mass_mₑ": 0.79, "hole_masses_by_direction_mₑ": {"along a": 0.56, "along b": 0.56, "normal to the ab plane": 4.0}, "hole_density_of_states_mass_mₑ": 1.5, "effective_density_of_valence_states_at_300_K_per_cm3": 4.6e+19, "valence_top_at": "Γ", "distance_to_the_next_valence_band_eV": 0.0}, "structure": {"cell": {"a": 7.282, "b": 12.614, "c": 8.657, "beta": 106.28}, "sites": [["Cs", "2a", 0, 0, 0], ["Cs", "4g", 0, 0.3329, 0], ["Ho", "2d", 0, 0.5, 0.5], ["Y", "4h", 0, 0.1666, 0.5], ["Se", "4i", 0.2307, 0, 0.6868], ["Se", "8j", 0.2279, 0.3342, 0.6865]], "relaxed_in": "r²SCAN+rVV10", "starting_structure": "a calculated one from the Alexandria database"}, "ground_state": {"method": "r²SCAN+rVV10", "program": "our DFT code", "energy_above_hull_meV_per_atom": 1, "magnetic_order_without_4f_moments": "none"}, "notes_on_the_results": {"notes": ["Two bands meet at the valence top, to within 5 meV."]}, "run_times": {"this_property": ["Our DFT code, r²SCAN+rVV10 single point with band energies, 6 runs (12 atoms, 30 k-points): from 14 s (bands at 62 k-points) to 42 s (bands at 285 k-points) on 16 vCPUs (Intel Xeon), summing to 2.8 min.", "BoltzTraP2, band interpolation and Boltzmann transport (12 atoms, 6 bands, 618 irreducible k-points): 36 s on 4 vCPUs (AMD EPYC).", "Together these used 47 vCPU-minutes."]}}